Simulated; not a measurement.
{"formula": "TlAgTiF6", "space_group": "P3", "property": "band gap", "method": {"name": "HSE06, without phonons or spin–orbit coupling, but for the values that name the coupling", "program": "dft"}, "notes": ["HSE06's band edges were sought on its k-mesh, at points where the ground state's bands lie at or near their edges, and where its own levels pointed to a narrower gap. So a place that symmetry doesn't fix is usually taken from those bands, and is only rough.", "The change that spin–orbit coupling makes to the gap is from HSE06 made self-consistent with it.", "In our tests on five halides of Tl or Pb, HSE06's gap with the coupling was 0.4 to 1.0 eV narrower than the measured one.", "Coordinates of k are in the reciprocal axes of the conventional cell."], "structure": {"cell": {"a": 5.771, "c": 5.048}, "sites": [["Tl", "1a", 0, 0, 0], ["Ag", "1b", "1/3", "2/3", 0.4613], ["Ti", "1c", "2/3", "1/3", 0.6073], ["F", "3d", 0.3711, 0.2671, 0.3932], ["F", "3d", 0.4694, 0.0293, 0.8154]], "relaxed_in": "r²SCAN", "starting_structure": "a calculated one from the Alexandria database"}, "values": {"band_gap_eV": 4.69, "gap_type": "indirect", "valence_top_at": "near k = (0.67, −0.33, 0.21)", "conduction_bottom_at": "A", "least_direct_gap_eV": 4.82, "least_direct_gap_at": "near k = (0.67, −0.33, 0.25)", "band_gap_with_spin_orbit_eV": 4.66, "least_direct_gap_with_spin_orbit_eV": 4.76}, "ground_state": {"method": "r²SCAN", "program": "dft", "energy_above_hull_meV_per_atom": 26, "band_gap_eV": 3.39, "band_gap_with_spin_orbit_eV": 3.26, "magnetic_order": "none"}, "notes_on_the_results": {"notes": ["The remaining notes are on the crystal's structure and ground state.", "The crystal's relaxation began in space group P1 with 9 atoms in the primitive cell, and ended within 0.03 Å of the higher symmetry of space group P3."], "on_the_method": {"known_error": "In our tests on ten ionic halides to which it gave 4 to 6 eV, HSE06 was 1.1 to 2.6 eV narrower than the measured band gap."}}, "run_times": {"this_property": ["HSE06 single point with band energies, 2 runs (9 atoms, 36 k-points): 20 s (bands at 2 k-points) and 27 s (bands at 9 k-points) on 16 vCPUs (Intel Xeon).", "HSE06 single point with band energies, 2 runs (9 atoms, 36 k-points): 15 s (bands at 1 k-point) and 39 s (bands at 5 k-points) on 16 vCPUs (Intel Xeon).", "HSE06+SOC single point with band energies (9 atoms, 36 k-points, bands at 1 k-point): 2.1 min on 16 vCPUs (Intel Xeon).", "Together these used 61 vCPU-minutes."]}}